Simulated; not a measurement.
{"formula": "Cr6RuIr5", "space_group": "Immm", "property": "Mössbauer parameters", "of": {"nucleus": "99Ru"}, "method": {"name": "r²SCAN", "program": "dft", "known_error": "In our tests its isomer shifts missed 11 measured ones by 0.06 mm/s on average, of a range of 1.9."}, "notes": ["The parameters are for atoms at rest. Velocities are for the γ ray of 89.4 keV. The coupling is eQVzz, for the excited level's tabulated quadrupole moment Q of +231 mb (Stone, IAEA, INDC(NDS)-0833, 2021).", "The hyperfine field rests on the calculated magnetic order, leaves out its orbital and dipolar parts, which can be as large, and isn't given as a value. In our tests on two oxides, with parallel spins, it was 0.9 and 2.9 times the measured one.", "The isomer shift is against Ru metal, from the density at the nucleus by a straight line that is fitted to the measured shifts of 11 sites. Four of those are complex ions, which we calculated in salts of our own choice. We haven't compared this nucleus's calculated couplings with measured ones.", "Spin–orbit coupling is left out, which can move the gradients at and beside Ir. In our tests it moved some heavy elements' by next to nothing, and Bi's in Bi₂Se₃ by over half.", "The gradients are those of the magnetic state, whose order, uneven filling of the orbitals or slight distortion can give a site a gradient or an asymmetry that the structure's symmetry forbids.", "The remaining notes are on the crystal's structure and ground state.", "r²SCAN puts the magnetic metals Cr, Fe and Co too low in energy beside many of their compounds, so one that has been made can seem unstable, most of all where that element is among its competing phases.", "r²SCAN can give a metal moments that are too large, or that the real one lacks, and can choose the wrong order.", "r²SCAN's large moments on Cr made several metals' volumes over 5% too large in our tests."], "caution": "Some of these results are doubtful; see the notes after them.", "structure": {"cell": {"a": 3.826, "b": 7.418, "c": 11.484}, "sites": [["Cr", "4g", 0, 0.2497, 0], ["Cr", "8l", 0, 0.2499, 0.3331], ["Ru", "2b", 0, 0.5, 0.5], ["Ir", "2c", 0.5, 0.5, 0], ["Ir", "4i", 0, 0, 0.1652], ["Ir", "4j", 0.5, 0, 0.3328]], "relaxed_in": "r²SCAN", "starting_structure": "a calculated one from the Alexandria database"}, "values": {"sites": {"Ru": {"isomer_shift_mm_per_s": 0.02, "quadrupole_coupling_mm_per_s": 0.19, "Vzz_1e21_V_per_m2": 2.52, "asymmetry": 0.07, "Vzz_axis": "along b", "contact_hyperfine_field_T": null}}}, "ground_state": {"method": "r²SCAN", "program": "dft", "energy_above_hull_meV_per_atom": 40, "magnetic_order": "antiferromagnetic"}, "notes_on_the_results": {"notes": ["At Ru, a coarser mesh of k-points changes the quadrupole coupling by 0.01 mm/s.", "At Ru the calculation gives a contact hyperfine field of size 0.2 T.", "By Löwdin's projections, Ru's d orbitals hold 7.35 electrons, and dxy + dx²−y² − (dxz + dyz)/2 − dz² is −0.13, with z along the axis of Vzz. These counts move charge from anions to cations, so they compare only between sites with like neighbours, and to about 0.03 electron. A positive imbalance makes Vzz more positive, but uneven p orbitals, which aren't counted, often outweigh it."]}, "run_times": {"this_property": ["r²SCAN single point with electric field gradients, 2 runs (24 atoms, spin-polarised): 1.9 min (270 k-points) and 3.6 min (576 k-points) on 16 vCPUs (Intel Xeon).", "r²SCAN single point (24 atoms, 270 k-points, spin-polarised): 52 s on 16 vCPUs (AMD EPYC).", "Together these used 1.7 vCPU-hours."]}}